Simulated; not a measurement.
{"formula": "Ti3CuC", "space_group": "Pm-3m", "property": "Bader charges", "method": {"name": "r²SCAN, with Bader's analysis of the density", "program": "our DFT code", "known_error": "In our tests on over 100 crystals, our DFT code's and VASP's mean charges of an element differed by 0.01 e in the median, and by about 0.3 e at most, in perchlorates, where our DFT code's match a calculation with all the electrons."}, "notes": ["A Bader charge is not an oxidation state: in a salt it's usually smaller, and in an alloy it also counts how the atoms share the space.", "Our own script averages the atoms' charges, and gives any maximum of the density on a bond between two like atoms of a non-metal or metalloid to those atoms.", "Electrons between the atoms, as in an electride, count as an atom's unless the density has a maximum there."], "structure": {"cell": {"a": 4.122}, "sites": [["Ti", "3c", 0, 0.5, 0.5], ["Cu", "1a", 0, 0, 0], ["C", "1b", 0.5, 0.5, 0.5]], "relaxed_in": "r²SCAN", "starting_structure": "a calculated one from the Alexandria database"}, "values": {"mean_charges_e": {"Ti": 1.37, "Cu": -1.75, "C": -2.37}, "mean_basin_volumes_Å3": {"Ti": 10.9, "Cu": 23.6, "C": 13.6}}, "ground_state": {"method": "r²SCAN", "program": "our DFT code", "energy_above_hull_meV_per_atom": 86, "magnetic_order": "none"}, "run_times": {"this_property": ["Our DFT code, r²SCAN single point with Bader charges (5 atoms, 1,372 k-points): 10 s on 4 vCPUs (Intel Xeon)."]}}